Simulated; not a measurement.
{"formula": "BaSr2(AsO4)2", "space_group": "R-3m", "property": "Seebeck coefficient against doping and temperature", "of": {"carriers": "electrons"}, "method": {"name": "Boltzmann equation at a constant relaxation time, on HSE06's bands with spin–orbit coupling, as our own script fitted them to its levels and r²SCAN's", "program": "The DFT code and BoltzTraP2 26.3.1", "known_error": "In our only tests with gaps over 1 eV in r²SCAN, on three oxides and TiCoSb, whose gaps reach 2.2 eV, it fell short of all 14 measured coefficients, typically by a third."}, "notes": ["BoltzTraP2 interpolated the bands from 89 k-points that symmetry leaves distinct, and misses further points near the edges by about 2 meV.", "Each mass is that of one parabolic band with as many electrons and the same conductivity or Seebeck coefficient.", "The values without an axis are for grains of all orientations side by side.", "While one sign of carrier conducts, the coefficient depends on how the relaxation time changes with energy, and not on its length. The second set of values has scattering in proportion to the density of states, which in doped crystals missed measurements by more, nearly always falling short, and sometimes had the wrong sign.", "The highest power factor is sought among the dopings of 10¹⁷ to 10²¹ per cm³ that give the coefficient the carriers' own sign, and leave the Fermi level within 0.5 eV of the gap.", "Doping only moves the Fermi level in the static crystal's bands, which is crude at 10²¹ per cm³. Phonon drag and polarons are left out, and whether the crystal can be so doped or so heated isn't calculated.", "The remaining notes are on the crystal's structure and ground state.", "The gap in r²SCAN is typically 20 to 30% too narrow, by our tests."], "caution": "Some of these results are doubtful; see the notes after them.", "values": {"net_doping_per_cm3": [1e+18, 1e+19, 1e+20, 1e+21], "seebeck_coefficient_microvolt_per_K": {"300 K": [-377, -189, -57, null], "600 K": [-467, -273, -106, null], "900 K": [-521, -324, -145, null]}, "seebeck_coefficient_with_scattering_by_density_of_states_microvolt_per_K": {"300 K": [-327, -147, -35, null], "600 K": [-418, -226, -71, null], "900 K": [-470, -275, -102, null]}, "seebeck_coefficient_by_axis_microvolt_per_K": {"a": {"300 K": [-377, -189, -57, null], "600 K": [-468, -273, -106, null], "900 K": [-521, -325, -145, null]}, "c": {"300 K": [-376, -189, -56, null], "600 K": [-467, -272, -105, null], "900 K": [-520, -324, -145, null]}}, "conductivity_over_relaxation_time_1e18_per_ohm_m_s": {"300 K": [0.068, 0.68, 6.4, null], "600 K": [0.066, 0.66, 6.3, null], "900 K": [0.064, 0.64, 6.2, null]}, "conductivity_over_relaxation_time_by_axis_1e18_per_ohm_m_s": {"a": {"300 K": [0.067, 0.66, 6.3, null], "600 K": [0.065, 0.64, 6.2, null], "900 K": [0.063, 0.63, 6.0, null]}, "c": {"300 K": [0.072, 0.71, 6.7, null], "600 K": [0.069, 0.69, 6.6, null], "900 K": [0.067, 0.67, 6.4, null]}}, "fermi_level_above_the_conduction_band_bottom_eV": {"300 K": [-0.05, 0.02, 0.18, null], "600 K": [-0.15, -0.02, 0.17, null], "900 K": [-0.28, -0.09, 0.15, null]}, "conductivity_mass_in_electron_masses": {"300 K": [0.41, 0.42, 0.44, null], "600 K": [0.42, 0.43, 0.45, null], "900 K": [0.44, 0.44, 0.46, null]}, "seebeck_mass_in_electron_masses": {"300 K": [0.4, 0.41, 0.41, null], "600 K": [0.41, 0.41, 0.41, null], "900 K": [0.41, 0.41, 0.42, null]}, "highest_power_factor_over_relaxation_time_1e10_W_per_m_K2_s": {"300 K": 2.6, "600 K": 7.3, "900 K": 13}, "doping_at_that_power_factor_per_cm3": {"300 K": 2e+19, "600 K": 6e+19, "900 K": 1e+20}, "seebeck_coefficient_at_that_power_factor_microvolt_per_K": {"300 K": -130, "600 K": -136, "900 K": -137}, "gap_of_these_bands_eV": 6.1}, "structure": {"cell": {"a": 5.638, "c": 20.449}, "sites": [["Ba", "3a", 0, 0, 0], ["Sr", "6c", 0, 0, 0.2048], ["As", "6c", 0, 0, 0.4092], ["O", "6c", 0, 0, 0.3265], ["O", "18h", 0.1629, 0.8371, 0.5625]], "relaxed_in": "r²SCAN", "starting_structure": "a calculated one, made by putting other elements into a structure from the Materials Project or the Crystallography Open Database and relaxing it with the learned potential PET-OMat"}, "ground_state": {"method": "r²SCAN", "program": "dft", "energy_above_hull_meV_per_atom": 10, "magnetic_order": "none"}, "notes_on_the_results": {"notes": ["The bands are r²SCAN's, corrected by a fit to HSE06's own levels at 35 k-points. Near the edges the fit misses a point that is left out of it by about 6 meV, on average.", "The bands have a gap of 6.10 eV, against a gap of 4.97 eV in r²SCAN with spin–orbit coupling.", "Within 0.3 eV of their bottom, the conduction bands have minima at Γ (one valley).", "A null Seebeck coefficient at one doping is where the Fermi level would lie over 0.5 eV beyond the gap, which wasn't calculated."]}, "run_times": {"this_property": ["r²SCAN+SOC single point with band energies, 5 runs (13 atoms, 4×4×4 k-mesh): from 7 s (bands at 4 k-points) to 25 s (bands at 75 k-points) on 16 vCPUs (AMD EPYC), summing to 64 s.", "Gaussian-process model of a hybrid's correction to the bands, 3 runs: 1 to 2 s each on 4 vCPUs (Intel Xeon), summing to 4 s.", "HSE06+SOC single point with band energies, 2 runs (13 atoms, 25 k-points, light settings): 73 s (bands at 12 k-points) and 1.9 min (bands at 18 k-points) on 16 vCPUs (AMD EPYC).", "BoltzTraP2, band interpolation and Boltzmann transport (13 atoms, 11 bands, 89 irreducible k-points): 6 s on 4 vCPUs (AMD EPYC).", "BoltzTraP2, band interpolation and search for valleys (13 atoms, 11 bands, 89 irreducible k-points): 4 s on 4 vCPUs (AMD EPYC).", "Together these used 68 vCPU-minutes."]}}